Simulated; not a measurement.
{"reaction": "InCp3 + H2O → InCp2(OH) + CpH", "what": "Exchange of Cp in tris(cyclopentadienyl)indium with H2O, in the gas", "ligands": {"Cp": "cyclopentadienyl", "OH": "hydroxo"}, "about": "Each species is calculated as one uncharged molecule in vacuum, in its lowest form found, whatever its form in a real solid, liquid or vapour. Molecules are chosen to fill series, and some have never been made.", "series": ["Exchange of Cp in MCp3 with H2O, in the gas", "Exchange of X in InX3 with H2O, in the gas"], "method": {"program": "The DFT code, in Gaussian basis sets, with all electrons and scalar relativity (X2C).", "structures": "Shapes, conformers and spins were searched with the learned potential OrbMol-v2. The lowest few of each spin were then relaxed in PBE0-D3(BJ), which also gave the harmonic vibrations. That used x2c-TZVPPall on C and H, and the energies' basis on other atoms.", "energies": "Single points on those structures, each with a search for lower electronic states, in x2c-TZVPPall (quadruple zeta from K on) with added diffuse functions, and with no counterpoise correction. Open shells are unrestricted, and so is a singlet where that lowers it. Each species has the spin that is lowest in ωB97M-V, which is the main method. ωB97M(2) is a double hybrid.", "CCSD(T)": "On restricted Hartree–Fock orbitals, in x2c-TZVPPall, plus MP2's change on going to x2c-QZVPPall with added diffuse functions. Hf to Hg instead have cc-pwCVTZ-PP and cc-pwCVQZ-PP, with core potentials. The valence is correlated, with any shells just under it, and the rest is frozen. It isn't extrapolated to a complete basis.", "thermal_terms": "An ideal gas at 1 bar, of rigid rotors with PBE0-D3(BJ)'s unscaled harmonic vibrations. The entropy of modes under about 100 cm⁻¹ is damped by Grimme's formula. Only one conformer counts, so entropies and free energies of floppy molecules are rough. All the methods share these terms, and the spin–orbit shift.", "charges_and_bond_orders": "Intrinsic charges and spin populations come from the DFT code's own form of intrinsic atomic orbitals, and bond orders are Wiberg–Mayer indices in similar orbitals.", "spin_orbit_coupling": "Its shift is that of self-consistent two-component PBE0, in a triple-zeta basis with spin–orbit core potentials on heavy atoms. A light degenerate radical has its first-order lowering instead, and a free F, Cl or Br atom has its hydride's shift plus that lowering (an atom's from the DFT code's built-in PBE atom)."}, "check_against_measurements": "This reaction counts as unchecked, as the check had too few cases like it. On 30 measured exchange enthalpies (nearly all the mean, per ligand, of replacing all of a centre's halides, methyls or hydrides with HF or water), ωB97M-V is off by a mean of 5 kJ/mol (11%), and passes the marks that were set beforehand.", "check_of_the_search": "Of 139 random reactions that were searched again, with 2.5 times the effort and other random starts, 0 of 263 species and 2 of 32 saddles came out over 4 kJ/mol lower. The largest fall in a barrier was 41 kJ/mol (13%). The reaction enthalpies moved by a mean of 0.1 kJ/mol (0.04%). That leaves out 1 whose repeat hadn't ended.", "products_less_reactants": {"enthalpy_at_298_K_kJ_per_mol": {"ωB97M-V": 18.7, "PBE0-D3(BJ)": 25.9, "r²SCAN-D4": 19.4, "ωB97M(2)": 21.2, "CCSD(T)": 21.8}, "agreement": "The 5 values agree on its sign. They span 7 kJ/mol, or 38% of ωB97M-V's.", "its_parts_kJ_per_mol": {"ωB97M-V electronic energy": 19.3, "spin–orbit shift": 0.1, "PBE0-D3(BJ) zero-point energy": 4.1, "heating to 298 K": -4.8}, "PBE0-D3(BJ)_entropy_at_298_K_J_per_mol_K": 8, "ωB97M-V_Gibbs_energy_at_1_bar_kJ_per_mol": {"298 K": 16, "500 K": 13, "700 K": 9}, "D3(BJ)_dispersion's_part_of_PBE0's_value_kJ_per_mol": 14.5}, "barrier": {"path": "One step, in the reactant's spin, in which one molecule of the co-reactant binds to the centre, and passes a hydrogen to the leaving ligand's donor atom. No other mechanism was searched, and one may be faster. Any complex of the two reactants isn't calculated here. Where a Lewis acid meets a base such as NH3 or H2O, the barrier from their complex can be higher by 100 kJ/mol or more.", "search": "It's the lowest found in 32 tries with the learned potential OrbMol-v2, refined in PBE0-D3(BJ). It was followed downhill to both sides in PBE0-D3(BJ) too.", "check_against_measurements": "This kind of step is unchecked, as the check had no such case. A check on 9 measured activation energies (of β-hydride elimination from alkyls of B, Al and Ga, and of the decay of SiH4, Si2H6 and GeH4) missed its marks, as only 5 gave a saddle in PBE0. With ωB97M-V added for such saddles, 9 of the same cases give one, and ωB97M-V is off by a mean of 10 kJ/mol (6.3%), and most on Si2H6, whose saddle lies under its products. Its changes between like molecules are 83% off, and too few are clear for a verdict.", "notes": ["In enthalpy the saddle lies below the separate products, so parting those takes more than this barrier."], "from_the_separate_reactants_to_the_saddle_without_tunnelling": {"enthalpy_at_298_K_kJ_per_mol": {"ωB97M-V": 15.2, "PBE0-D3(BJ)": 11.5, "r²SCAN-D4": -0.8, "ωB97M(2)": 18.5, "CCSD(T)": 21.2}, "agreement": "The 5 values leave its sign open, as at least one is within 4 kJ/mol of zero. They span 22 kJ/mol, or 145% of ωB97M-V's.", "its_parts_kJ_per_mol": {"ωB97M-V electronic energy": 23.9, "spin–orbit shift": 0.1, "PBE0-D3(BJ) zero-point energy": -2.2, "heating to 298 K": -6.5}, "PBE0-D3(BJ)_entropy_at_298_K_J_per_mol_K": -182, "ωB97M-V_Gibbs_energy_at_1_bar_kJ_per_mol": {"298 K": 69, "500 K": 106, "700 K": 142}, "D3(BJ)_dispersion's_part_of_PBE0's_value_kJ_per_mol": -12.0}, "saddle_in_PBE0-D3(BJ)": {"imaginary_wavenumber_cm⁻¹": 909, "breaking": [{"bond": "O–H", "length_Å": 1.365, "order": 0.31}, {"bond": "In–C", "length_Å": 3.3, "order": 0.0}], "forming": [{"bond": "C–H", "length_Å": 1.3, "order": 0.48}, {"bond": "In–O", "length_Å": 2.109, "order": 0.53}], "moving_hydrogen's_intrinsic_charge_e": 0.3, "centre's_intrinsic_charge_e": 1.11, "atoms_Å": "In 0.000 0.000 0.000; C 0.842 3.265 -1.372; C 0.140 2.667 -2.470; C -0.887 1.912 -1.982; C -0.845 1.972 -0.524; C 0.250 2.881 -0.203; H 1.705 3.911 -1.460; H 0.392 2.794 -3.514; H -1.626 1.364 -2.549; H -1.764 1.956 0.059; H 0.533 3.176 0.797; C 3.207 -0.589 -0.507; C 2.287 0.016 -1.436; C 1.400 -0.968 -1.867; C 1.827 -2.231 -1.321; C 2.936 -2.014 -0.556; H 4.187 -0.172 -0.310; H 2.259 1.060 -1.721; H 0.626 -0.823 -2.610; H 1.331 -3.177 -1.482; H 3.474 -2.762 0.009; C -1.352 -1.730 0.477; C -2.194 -1.577 -0.693; C -3.269 -0.792 -0.346; C -3.172 -0.461 1.033; C -2.035 -1.038 1.553; H -0.682 -2.570 0.628; H -1.996 -2.017 -1.660; H -4.049 -0.460 -1.016; H -3.869 0.161 1.578; H -1.704 -1.005 2.581; O 1.530 -0.019 1.452; H 2.526 -0.315 0.566; H 1.446 -0.724 2.097"}}, "rates": {"method": "Transition-state theory for this one path, with no tunnelling or recrossing, for a free precursor molecule in 100 Pa of the co-reactant. It's capped where the step or its reverse would outrun the collisions of hard spheres 5 Å across. Where the two bind by over about 90 kJ/mol, most of the precursor can be held as their complex, and reacts more slowly than this. It's the forward rate alone, in the high-pressure limit, so a small molecule at a reactor's pressure can be far slower, and a surface far faster. The rates aren't checked against measurements, and an error of 10 kJ/mol changes one 8-fold at 300 °C. The methods share their entropies, whose error can be tenfold too, and isn't in the spread.", "200 °C": {"log10_of_the_rate_per_s": {"ωB97M-V": -1.2, "PBE0-D3(BJ)": -0.8, "r²SCAN-D4": 0.6, "ωB97M(2)": -1.5, "CCSD(T)": -1.8}, "spread_across_methods_in_powers_of_ten": 2.4, "in_ωB97M-V": {"set_by": "the saddle", "ΔH_kJ_per_mol": 15, "log10_of_the_prefactor_of_exp(−ΔH/RT)_per_s": 0.5}}, "300 °C": {"log10_of_the_rate_per_s": {"ωB97M-V": -0.8, "PBE0-D3(BJ)": -0.4, "r²SCAN-D4": 0.7, "ωB97M(2)": -1.1, "CCSD(T)": -1.3}, "spread_across_methods_in_powers_of_ten": 2.0, "in_ωB97M-V": {"set_by": "the saddle", "ΔH_kJ_per_mol": 16, "log10_of_the_prefactor_of_exp(−ΔH/RT)_per_s": 0.6}}, "400 °C": {"log10_of_the_rate_per_s": {"ωB97M-V": -0.5, "PBE0-D3(BJ)": -0.2, "r²SCAN-D4": 0.8, "ωB97M(2)": -0.7, "CCSD(T)": -1.0}, "spread_across_methods_in_powers_of_ten": 1.7, "in_ωB97M-V": {"set_by": "the saddle", "ΔH_kJ_per_mol": 16, "log10_of_the_prefactor_of_exp(−ΔH/RT)_per_s": 0.8}}}, "species": [{"species": "InCp3", "name": "tris(cyclopentadienyl)indium", "formula": "C15H15In", "spin": "singlet", "starts_relaxed": {"by the learned potential": 32, "by DFT, until clearly higher": 3}, "in_PBE0-D3(BJ)": {"bonds_to_the_centre": [{"ligand": "Cp", "count": 1, "binds": "by 2 of its 5 possible donor atoms", "distances_Å": {"In–C": [2.237, 2.633, 2.806, 3.257, 3.345]}, "sum_of_those_bonds'_orders": 0.9, "ligand's_intrinsic_charge_e": -0.35}, {"ligand": "Cp", "count": 1, "binds": "by 2 of its 5 possible donor atoms", "distances_Å": {"In–C": [2.233, 2.677, 2.777, 3.29, 3.341]}, "sum_of_those_bonds'_orders": 0.9, "ligand's_intrinsic_charge_e": -0.35}, {"ligand": "Cp", "count": 1, "binds": "by 1 of its 5 possible donor atoms", "distances_Å": {"In–C": [2.231, 2.724, 2.741, 3.321, 3.33]}, "sum_of_those_bonds'_orders": 0.89, "relaxed_force_constant_N_per_m": 135, "ligand's_intrinsic_charge_e": -0.35}], "angles_degrees": {"Cp–In–Cp": [110, 115, 127]}, "centre's_charge_e": {"intrinsic": 1.04, "Bader": 1.31}, "dipole_moment_D": 0.07, "highest_filled_level_eV": -6.32, "orbital_gap_eV": 4.97, "zero_point_energy_kJ_per_mol": 652.2, "entropy_at_298_K_J_per_mol_K": 552, "strongest_harmonic_infrared_bands_[cm⁻¹,km/mol]": [[353, 87], [640, 41], [767, 330], [834, 481], [1010, 118]], "atoms_Å": "In 0.000 0.000 0.000; C -0.614 0.795 3.098; C -0.156 1.610 2.078; C -1.160 1.613 1.029; C -2.238 0.783 1.500; C -1.889 0.293 2.745; H -0.078 0.564 4.007; H 0.749 2.202 2.069; H -1.251 2.384 0.272; H -3.161 0.606 0.967; H -2.482 -0.385 3.342; C 1.676 -1.896 0.873; C 2.074 -2.539 -0.284; C 0.931 -3.071 -0.929; C -0.191 -2.764 -0.183; C 0.232 -2.000 0.966; H 2.311 -1.437 1.618; H 3.089 -2.607 -0.648; H 0.935 -3.610 -1.866; H -1.210 -3.059 -0.389; H -0.330 -1.905 1.888; C -0.556 2.131 -2.498; C 0.639 2.631 -1.924; C 1.485 1.572 -1.656; C 0.810 0.352 -2.049; C -0.468 0.756 -2.593; H -1.407 2.728 -2.793; H 0.845 3.670 -1.712; H 2.490 1.624 -1.263; H 1.313 -0.578 -2.286; H -1.195 0.084 -3.026"}}, {"species": "H2O", "name": "water", "formula": "H2O", "smiles": "O", "spin": "singlet"}, {"species": "InCp2(OH)", "name": "bis(cyclopentadienyl)(hydroxo)indium", "formula": "C10H11InO", "spin": "singlet", "starts_relaxed": {"by the learned potential": 32, "by DFT, until clearly higher": 3}, "in_PBE0-D3(BJ)": {"bonds_to_the_centre": [{"ligand": "Cp", "count": 1, "binds": "by 2 of its 5 possible donor atoms", "distances_Å": {"In–C": [2.344, 2.352, 2.975, 2.983, 3.301]}, "sum_of_those_bonds'_orders": 0.91, "ligand's_intrinsic_charge_e": -0.36}, {"ligand": "Cp", "count": 1, "binds": "by 1 of its 5 possible donor atoms", "distances_Å": {"In–C": [2.209, 2.677, 2.731, 3.267, 3.294]}, "sum_of_those_bonds'_orders": 0.91, "relaxed_force_constant_N_per_m": 142, "ligand's_intrinsic_charge_e": -0.35}, {"ligand": "OH", "count": 1, "distances_Å": {"In–O": 1.987}, "bond_order": 0.8, "relaxed_force_constant_N_per_m": 289, "ligand's_intrinsic_charge_e": -0.47}], "angles_degrees": {"Cp–In–Cp": [120], "Cp–In–O": [113, 127]}, "centre's_charge_e": {"intrinsic": 1.18, "Bader": 1.5}, "dipole_moment_D": 1.14, "highest_filled_level_eV": -6.46, "orbital_gap_eV": 5.03, "zero_point_energy_kJ_per_mol": 469.3, "entropy_at_298_K_J_per_mol_K": 476, "strongest_harmonic_infrared_bands_[cm⁻¹,km/mol]": [[769, 140], [778, 105], [829, 126], [839, 195], [1005, 91]], "atoms_Å": "In 0.000 0.000 0.000; C -0.923 -0.518 2.780; C -1.379 0.435 1.845; C -2.172 -0.289 0.855; C -2.160 -1.646 1.235; C -1.404 -1.775 2.403; H -0.301 -0.302 3.636; H -1.366 1.510 1.961; H -2.825 0.174 0.127; H -2.651 -2.446 0.700; H -1.193 -2.704 2.913; C 1.397 -1.707 0.110; C 2.523 -0.821 0.355; C 3.107 -0.529 -0.861; C 2.411 -1.221 -1.885; C 1.384 -1.949 -1.319; H 0.978 -2.379 0.850; H 2.848 -0.493 1.332; H 3.944 0.137 -1.011; H 2.634 -1.165 -2.940; H 0.696 -2.609 -1.828; O 0.110 1.547 -1.241; H 0.888 1.479 -1.799"}}, {"species": "CpH", "name": "cyclopentadiene", "formula": "C5H6", "smiles": "C1=CCC=C1", "spin": "singlet"}], "run_times": ["search over shapes, conformers and spins, with the learned potential OrbMol-v2, 4 runs (3 to 31 atoms): 13 to 233 s each on 4 vCPUs (AMD EPYC, Intel Xeon).", "PBE0-D3(BJ) relaxations and vibrations, in the DFT code, 2 runs (23 to 31 atoms): 267 to 645 s each on 16 vCPUs (AMD EPYC).", "single points in four functionals, with PBE0's charges and bond orders, in the DFT code, 3 runs (23 to 34 atoms): 143 to 383 s each on 16 vCPUs (AMD EPYC).", "PBE0-D3(BJ) relaxations and vibrations, in the DFT code, 2 runs (3 to 11 atoms): 7 to 23 s each on 4 vCPUs (AMD EPYC).", "single points in four functionals, with PBE0's charges and bond orders, in the DFT code, 2 runs (3 to 11 atoms): 13 to 40 s each on 4 vCPUs (AMD EPYC).", "PBE0 single points without and with spin–orbit coupling, in the DFT code, 2 runs (31 to 34 atoms): 31 to 48 s each on 16 vCPUs (AMD EPYC).", "CCSD(T) in a triple-zeta basis, and MP2 in a quadruple-zeta one, in the DFT code, 3 runs (23 to 34 atoms): 35 to 104 s each on one H200.", "PBE0 single points without and with spin–orbit coupling, in the DFT code, 2 runs (3 to 11 atoms): 3 to 6 s each on 4 vCPUs (AMD EPYC).", "CCSD(T) in a triple-zeta basis, and MP2 in a quadruple-zeta one, in the DFT code (3 atoms): 3 s on 4 vCPUs (AMD EPYC).", "PBE0 single points without and with spin–orbit coupling, in the DFT code (23 atoms): 24 s on 8 vCPUs (AMD EPYC).", "CCSD(T) in a triple-zeta basis, and MP2 in a quadruple-zeta one, in the DFT code (11 atoms): 24 s on 8 vCPUs (AMD EPYC).", "search for the saddle point, with the learned potential OrbMol-v2 (34 atoms): 1,758 s on 4 vCPUs (AMD EPYC).", "PBE0-D3(BJ) saddle search and vibrations, in the DFT code (34 atoms): 1,173 s on 16 vCPUs (AMD EPYC)."]}